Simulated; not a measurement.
{"formula": "TmAgHfS4", "space_group": "Imma", "property": "band gap", "method": {"name": "HSE06, without phonons or spin–orbit coupling, but for the values that name the coupling", "program": "our DFT code", "known_error": "In our tests on nine compounds of Cu with an early transition metal, HSE06 was usually too wide, by 0.3 eV on average, and in two such oxides of Ag it was within 0.25."}, "notes": ["Real 4f levels can lie within the gap, and absorb light below it.", "The remaining notes are on the crystal's structure and ground state.", "Tm is calculated as trivalent, with its 4f electrons held in the core, so their moment and levels are left out. Its PAW file is pslibrary's, regenerated with an added f projector that was set by agreement with VASP.", "Tm's empty 4f level may really lie below the conduction band, and narrow the gap.", "The ground state's values with spin–orbit coupling are our DFT code's without it, plus the changes that VASP finds in r²SCAN, since our DFT code can't add it with our PAW files that hold 4f electrons in the core."], "structure": {"cell": {"a": 7.559, "b": 7.806, "c": 10.913}, "sites": [["Ag", "4e", 0, 0.25, 0.6275], ["Tm", "4a", 0, 0, 0], ["Hf", "4c", 0.25, 0.25, 0.25], ["S", "8h", 0, 0.0259, 0.2473], ["S", "8i", 0.2403, 0.25, 0.0179]], "relaxed_in": "r²SCAN", "starting_structure": "a calculated one from the Alexandria database"}, "values": {"band_gap_eV": 1.63, "gap_type": "direct", "valence_top_at": "Γ", "conduction_bottom_at": "Γ", "least_direct_gap_eV": 1.63, "band_gap_with_spin_orbit_eV": 1.61, "least_direct_gap_with_spin_orbit_eV": 1.61}, "ground_state": {"method": "r²SCAN", "program": "our DFT code", "energy_above_hull_meV_per_atom": 0, "band_gap_eV": 1.05, "band_gap_with_spin_orbit_eV": 1.04, "magnetic_order_without_4f_moments": "none"}, "notes_on_the_results": {"notes": ["The gap with spin–orbit coupling is HSE06's, less the 0.02 eV that the coupling takes from the gap in VASP's r²SCAN on this structure. That is only an estimate. The least direct gap with it is estimated in the same way. The coupling can't be added in our DFT code, since our PAW files with 4f electrons in the core are only scalar-relativistic."]}, "run_times": {"this_property": ["Our DFT code, HSE06 single point with band energies (14 atoms, 48 k-points, bands at 1 k-point): 2.0 min on 16 vCPUs (Intel Xeon)."]}}